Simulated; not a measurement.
{"formula": "C16H10Cl4O6Zn", "space_group": "P-1", "property": "point defect", "of": {"defect": "N on O's site", "site": ["O", "2i", 0.1734, 0.5353, 0.5678]}, "method": {"name": "r²SCAN+rVV10 supercell at one k-point, searched from several starting structures in PBEsol, corrected for its size, and set against HSE06's band edges", "program": "VASP 6.6.1, with our DFT code for the band edges and the permittivity, and pydefect 0.10.1 for the correction", "known_error": "Twenty-four acceptors' levels were 0.26 eV from measured ones on average, and mostly too deep; formation energies were 0.5 eV off for Schottky and Frenkel pairs, nearly all in halides, and a like calculation of neutral oxygen vacancies was 0.8 eV off."}, "notes": ["Only the nearest neighbours are listed, so longer bonds may be left out.", "The remaining notes are on the crystal's structure and ground state.", "The gap in r²SCAN+rVV10 is typically 20 to 30% too narrow, by our tests."], "caution": "Some of these results are doubtful; see the notes after them.", "values": {"stable_charges": null, "transition_levels": null, "formation_energy_with_fermi_level_at_valence_band_top_eV": null, "formation_energy_with_fermi_level_in_mid_gap_eV": null}, "structure": {"cell": {"a": 4.666, "b": 10.249, "c": 18.537, "alpha": 80.19, "beta": 90.49, "gamma": 83.2}, "sites": [["Zn", "2i", 0.1704, 0.0373, 0.4127], ["H", "2i", 0.1682, 0.6113, 0.9017], ["H", "2i", 0.1877, 0.6021, 0.4598], ["H", "2i", 0.2365, 0.3355, 0.2662], ["H", "2i", 0.3412, 0.063, 0.0252], ["H", "2i", 0.3099, 0.3247, 0.8016], ["H", "2i", 0.39, 0.7678, 0.8109], ["H", "2i", 0.3754, 0.0814, 0.2372], ["H", "2i", 0.425, 0.9129, 0.2777], ["H", "2i", 0.4993, 0.6251, 0.5091], ["H", "2i", 0.4541, 0.3063, 0.3895], ["C", "2i", 0.0532, 0.0107, 0.112], ["C", "2i", 0.1039, 0.7172, 0.8974], ["C", "2i", 0.1007, 0.2354, 0.0567], ["C", "2i", 0.1392, 0.7733, 0.5099], ["C", "2i", 0.1555, 0.9438, 0.8411], ["C", "2i", 0.1811, 0.0994, 0.0611], ["C", "2i", 0.2299, 0.8069, 0.8461], ["C", "2i", 0.2426, 0.4218, 0.6897], ["C", "2i", 0.2638, 0.6295, 0.5104], ["C", "2i", 0.3016, 0.5265, 0.635], ["C", "2i", 0.3, 0.97, 0.6756], ["C", "2i", 0.3593, 0.4063, 0.7601], ["C", "2i", 0.3881, 0.4017, 0.2784], ["C", "2i", 0.4596, 0.0014, 0.7411], ["C", "2i", 0.4562, 0.5042, 0.2248], ["C", "2i", 0.489, 0.6138, 0.6517], ["O", "2i", 0.0304, 0.9717, 0.6787], ["O", "2i", 0.0623, 0.2019, 0.4479], ["O", "2i", 0.1734, 0.5353, 0.5678], ["O", "2i", 0.2517, 0.8564, 0.4645], ["O", "2i", 0.2729, 0.0394, 0.795], ["O", "2i", 0.435, 0.9455, 0.6197], ["Cl", "2i", 0.0276, 0.3059, 0.669], ["Cl", "2i", 0.1517, 0.8416, 0.1178], ["Cl", "2i", 0.2622, 0.3445, 0.9925], ["Cl", "2i", 0.3036, 0.5222, 0.1378]], "relaxed_in": "r²SCAN+rVV10", "starting_structure": "a measured one from the Crystallography Open Database"}, "ground_state": {"method": "r²SCAN+rVV10", "program": "our DFT code", "energy_above_hull_meV_per_atom": 284, "magnetic_order": "none"}, "notes_on_the_results": {"notes": ["Charges from +1 to −1 were calculated, in a supercell of 148 atoms whose images lie 9.3 Å apart. There, at one mean-value k-point, away from Γ, VASP relaxed ten defect structures with PBEsol, and then, with r²SCAN+rVV10, the best at each charge that the defect held. A relaxation stops, often at its first step in the second functional, once it is predicted to gain under 4 meV more in the first or 8 meV in the second, and that gain is counted. One that runs out of steps may have up to 50 meV left. The size correction (after Kumagai and Oba) uses a static permittivity of 3.1 to 3.9 by axis. Of three sites it is on the one that is lowest at a charge of −1, by 0.47 and 0.72 eV in PBEsol. Its other charges were started only there, and on another site its levels may differ. Of the six sites that O has, only three were calculated.", "The band edges are HSE06's, by our DFT code, 4.3 eV apart. Aligned by the mean electrostatic potential, HSE06's valence-band top lies 0.43 eV below r²SCAN+rVV10's, and its conduction-band bottom 0.44 eV above r²SCAN+rVV10's, whose gap is 3.42 eV with the supercell's settings. Unless it is said below, a deep level stays put while those edges move, so its depth changes by that edge's shift.", "The defect's levels aren't settled, since at a charge of +1 a run didn't finish or didn't settle.", "The study goes on without counting those runs of the defect, so none of the numbers below is settled. As the Fermi level rises through the gap, the defect's charge goes from 0 to −1. (0/−1) lies 2.20 eV above the valence-band top and 2.09 eV below the conduction-band bottom. A missing state could only deepen the acceptor level.", "At a charge of −1, it has 2 C at 1.34 to 1.43 Å, where O had 2 C at 1.36 to 1.41 Å. At a charge of 0, with one unpaired electron and 46% of the atoms' spin on one N and one C, it has 2 C at 1.33 to 1.44 Å, where O had 2 C at 1.36 to 1.41 Å.", "Formation energy, not settled: 1.61 eV with the Fermi level in mid-gap (1.61 eV at the valence-band top and −0.47 eV at the conduction-band bottom), with chemical potentials, counted from the elements at 0 K, of −1.03 eV for N and −2.08 eV for O, in equilibrium with elemental C, N₂ gas at 1000 K and 1 bar, solid CO₂ from the Materials Project, solid (H₃O)Cl from the Materials Project and solid (H₃O)Cl·2H₂O from the Materials Project. By these energies the crystal can't form from Cl₂, H₂ and O₂ at 1000 K and 1 bar (−1.20 eV for Cl, −0.71 eV for H and −1.10 eV for O), so, of the growths that its competing phases allow, the one that needs the least of those gases is taken, whether or not it is the best. Where the energy is below zero, the defect would form until it had moved the Fermi level. These energies put the crystal 284 meV per atom above its competing phases of other formulas, so it is taken as level with them, which narrows the chemical potentials' range or fixes them.", "At a charge of −1 the defect can capture a hole from the valence-band top, which frees 2.20 eV. Its luminescence isn't settled, since its levels aren't, so these numbers are only for information. The atoms then move, by 2.2 amu^½ Å in mass-weighted distance, and give 0.34 eV to phonons, so the emission peaks at 1.86 eV. Of that relaxation, 0.08 eV is the correction for the cell's size, mostly for the ions' polarisation beyond it. The motion and its forces are only those within the cell. By the forces that set off that motion, the phonons' mean energy is 113 meV, and so the Huang–Rhys factor is 3.0. That makes the band 0.46 eV wide at half its height in the cold, and 0.47 eV at 300 K. The two states' parabolas cross 2.5 eV up, which is the classical barrier to capture without light. Any error in HSE06's gap passes into these energies.", "At a charge of +1 at least one starting structure didn't settle, or rearranged the whole cell, and is left out.", "The remaining notes are on the crystal's structure and ground state.", "Its volume ends 5% smaller than in the measured structure from which it began. The calculation leaves out thermal and zero-point expansion."]}, "run_times": {"this_property": ["Our DFT code, r²SCAN single point, 2 runs (74 atoms): 9 s (12 k-points) and 27 s (48 k-points) on 16 vCPUs (AMD EPYC).", "Our DFT code, r²SCAN single point with band energies, 3 runs (74 atoms): from 15 s (30 k-points, bands at 4 k-points) to 23 s (12 k-points, bands at 22 k-points) on 16 vCPUs (AMD EPYC), summing to 61 s.", "Our DFT code, HSE06 single point with band energies (74 atoms, 8 k-points, bands at 2 k-points): 6.5 min on 32 vCPUs (Intel Xeon).", "Our DFT code, r²SCAN DFPT Γ-point phonons, permittivity and Born charges with their ground state (74 atoms, 12 k-points, further k-points of its own for the field's response): 3.3 min on 16 vCPUs (AMD EPYC).", "pydefect, finite-size charge corrections, 9 runs: 2 to 3 s each on 4 vCPUs, summing to 20 s.", "Its runs, timed or not, include those on the perfect crystal, and any on an element, but not those behind its hull of competing phases."]}}